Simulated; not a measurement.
{"formula": "CsLi2As", "space_group": "Pmmn", "property": "refractive index and optical absorption", "method": {"name": "r²SCAN+rVV10 by independent particles, moved to HSE06's gap, without excitons, local fields, phonons or spin–orbit coupling", "program": "dft", "known_error": "In our tests on 54 crystals with direct gaps over 1.2 eV, it missed the refractive index measured below the gap by 3% on average, while Abbe numbers were about a quarter too high, and absorption near the edge was often only half the measured."}, "notes": ["The onsets share the error of HSE06's gap. In our tests on 150 semiconductors to which it gave 1 to 4 eV, HSE06 missed the measured gap by 0.3 eV on average, and was up to about 1 eV too narrow in ionic ones.", "The remaining notes are on the crystal's structure and ground state.", "The gap in r²SCAN+rVV10 is typically 20 to 30% too narrow, by our tests."], "caution": "Some of these results are doubtful; see the notes after them.", "structure": {"origin_choice": 2, "cell": {"a": 4.468, "b": 7.011, "c": 6.735}, "sites": [["Cs", "2a", 0.25, 0.25, 0.0927], ["Li", "4e", 0.25, 0.0643, 0.5773], ["As", "2b", 0.25, 0.75, 0.3725]], "relaxed_in": "r²SCAN+rVV10", "starting_structure": "a calculated one, made by putting other elements into a structure from the Materials Project or the Crystallography Open Database and relaxing it with the learned potential PET-OMat"}, "values": {"refractive_index_at_long_wavelengths": 2.41, "electronic_permittivity": 5.8, "refractive_index_at_589_nm": 2.86, "refractive_index_at_589_nm_by_polarisation": {"along a": 2.62, "along b": 2.97, "along c": 2.98}, "birefringence_at_long_wavelengths": 0.132, "birefringence_at_589_nm": 0.362, "abbe_number": null, "onset_of_direct_absorption_at_1_per_μm_eV": 2.01, "onset_above_band_gap_eV": 0.59, "onset_of_direct_absorption_at_10_per_μm_eV": 2.52, "direct_absorption_at_589_nm_per_μm": 1.8, "efficiency_of_an_ideal_solar_cell_0.5_μm_thick_by_direct_absorption_percent": 18.2}, "ground_state": {"method": "r²SCAN+rVV10", "program": "dft", "energy_above_hull_meV_per_atom": 0, "magnetic_order": "none"}, "notes_on_the_results": {"notes": ["Every transition is moved up by 0.27 eV, which makes the least direct gap 1.42 eV, as in HSE06. That is also its band gap.", "The transition across r²SCAN+rVV10's least direct gap, at Γ, is weak: its Kane energy 2|p|²/m is 0.37 eV, as a mean over polarisations (1.1 along a, 0.00 along b and 0.00 along c). The first transition at that point whose mean Kane energy is 1 eV or more lies 0.56 eV higher.", "Direct absorption that is under 1 per μm, but can still matter in a thick piece, begins at the least direct gap of 1.42 eV.", "Some polarisation reaches 1 per μm at 1.98 eV, and at 2.33 eV all of them do, a spread of 0.35 eV. By axis, it is first reached at 2.33 eV along a, 1.98 eV along b and 2.17 eV along c.", "Up to 8 eV, the mean ε₂, smoothed by 0.1 eV, has a peak of 9.4 at 4.4 eV.", "Light of 589 nm lies above the direct gap, so the index there is the real part of a complex one, which we haven't tested and which can change fast with the wavelength. The mean index rises by 0.2910 from 656 to 486 nm, for an Abbe number of 6.4, which doesn't count, since the crystal absorbs at or near those wavelengths.", "Sunlight (AM1.5G) offers 32.0 mA/cm² above the band gap of 1.42 eV, of which a film 500 nm thick on a mirror, with no reflection at its front, absorbs 17.8. With only the radiative loss of a perfect absorber with that gap, a film's efficiency would be 18.2%."]}, "run_times": {"this_property": ["HSE06 single point with band energies (8 atoms, 64 k-points, bands at 2 k-points): 20 s on 16 vCPUs (Intel Xeon).", "r²SCAN+rVV10 single point with independent-particle optics (8 atoms, 90 k-points, 45-point k-mesh for the optics, 69 bands, k·p interpolation between the k-points): 53 s on 4 vCPUs (Intel Xeon).", "r²SCAN+rVV10 single point with independent-particle optics (8 atoms, 90 k-points, 1 k-point for the optics, 13 empty bands): 23 s on 4 vCPUs (Intel Xeon).", "Together these used 10 vCPU-minutes."]}}